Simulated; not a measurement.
{"formula": "Fr2CrF5", "space_group": "P4/mmm", "property": "band gap", "method": {"name": "HSE06, without phonons or spin–orbit coupling, but for the values that name the coupling", "program": "dft", "known_error": "In our tests on 44 magnetic insulators of 3d metals, HSE06 missed the measured gap, mostly an edge of absorption, by 0.7 eV on average, and was usually too wide."}, "notes": ["Whether the gap is direct is judged in the zone of the magnetic cell, which is twice as large as the crystal's primitive cell and folds its bands.", "Excitations within a partly filled d shell can absorb light far below this gap.", "That is with the moments along c, and is only an estimate, since a magnet's band edges may be other states in the two methods.", "The remaining notes are on the crystal's structure and ground state.", "Nearly all the compounds of Fr from which the hull is built are copies of like elements' compounds, so a missing competing phase is likelier than usual.", "r²SCAN+U can choose the wrong magnetic order, or give one to a crystal that really has none."], "values": {"band_gap_eV": 4.88, "gap_type": "indirect", "least_direct_gap_eV": 4.96, "band_gap_with_spin_orbit_eV": 4.87, "sizes_of_the_largest_moments_within_atomic_spheres_μB": {"Cr": 2.42}}, "structure": {"cell": {"a": 6.78, "c": 3.983}, "sites": [["Fr", "2e", 0, 0.5, 0.5], ["Cr", "1a", 0, 0, 0], ["F", "1b", 0, 0, 0.5], ["F", "4j", 0.1984, 0.1984, 0]], "relaxed_in": "r²SCAN+U (U = 1 eV on Cr)", "starting_structure": "a guess, made by putting other elements into another crystal's structure, with its cell estimated from like compounds, by learned potentials and a fit to DFT's volumes"}, "ground_state": {"method": "r²SCAN+U", "program": "dft", "energy_above_hull_meV_per_atom": 0, "band_gap_eV": 3.12, "band_gap_with_spin_orbit_eV": 3.11, "magnetic_order": "antiferromagnetic"}, "notes_on_the_results": {"notes": ["The gap with spin–orbit coupling is HSE06's, less the 0.01 eV that the coupling takes from the gap in r²SCAN+U on this structure."]}, "run_times": {"this_property": ["HSE06 single point with band energies (16 atoms, 3×3×3 k-mesh, bands at 1 k-point, spin-polarised): 23 s on 32 vCPUs (AMD EPYC)."]}}